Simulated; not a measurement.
{"formula": "Ru2HfSi", "space_group": "Fm-3m", "property": "Bader charges", "method": {"name": "r²SCAN, with Bader's analysis of the density", "program": "our DFT code", "known_error": "In our tests on over 100 crystals, our DFT code's and VASP's mean charges of an element differed by 0.01 e in the median, and by about 0.3 e at most, in perchlorates, where our DFT code's match a calculation with all the electrons."}, "notes": ["A Bader charge is not an oxidation state: in a salt it's usually smaller, and in an alloy it also counts how the atoms share the space.", "Our own script averages the atoms' charges, and gives any maximum of the density on a bond between two like atoms of a non-metal or metalloid to those atoms.", "The values leave out spin–orbit coupling.", "The remaining notes are on the crystal's structure and ground state.", "In an intermetallic compound, boride, carbide or silicide of a transition metal, the gap in r²SCAN can be too wide as well as too narrow."], "values": {"mean_charges_e": {"Ru": -0.89, "Hf": 1.63, "Si": 0.15}, "mean_basin_volumes_Å3": {"Ru": 16.9, "Hf": 11.4, "Si": 12.9}}, "structure": {"cell": {"a": 6.146}, "sites": [["Ru", "8c", 0.25, 0.25, 0.25], ["Hf", "4a", 0, 0, 0], ["Si", "4b", 0.5, 0.5, 0.5]], "relaxed_in": "r²SCAN", "starting_structure": "a calculated one from the Open Quantum Materials Database"}, "ground_state": {"method": "r²SCAN", "program": "our DFT code", "energy_above_hull_meV_per_atom": 0, "magnetic_order": "none"}, "run_times": {"this_property": ["Our DFT code, r²SCAN single point with Bader charges (4 atoms, 9×9×9 k-mesh): 6 s on 4 vCPUs (AMD EPYC)."]}}